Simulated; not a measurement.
{"formula": "Zn4SeS3", "space_group": "P-43m", "property": "a dopant's or impurity's charge states, levels and formation energy", "of": {"defect": "Li on Zn's site"}, "series": ["Guests on Zn's site in Zn4SeS3 (P-43m)", "Li on Zn's site in different crystals"], "results": {"r²SCAN": {"method": {"name": "r²SCAN supercell at one k-point, searched from several starting structures in PBEsol, corrected for its size, and set against HSE06's band edges, with the energies of the states that are stable or nearly so from a larger supercell of 96 atoms", "program": "VASP 6.6.1 for the supercells and the alignment of the band edges, and our DFT code for the host's permittivities, gap in HSE06 and competing phases, with our own scripts for the search, the relaxations and the size correction", "known_error": "As it's run here, 23 levels of single acceptors were 0.20 eV from measured ones on average, or 48% of their mean depth, and mostly too deep. It gave no value for 1 more, which may be the harder ones. The tests of the method as it's run here weren't blind: the calculation, and our rules for which values count, were refined after results on those cases had been seen, though nothing was fitted to them. With earlier builds and no larger supercell, a blind test missed our pass mark on 15 acceptors, whose depths were 0.20 eV from measured ones on average (75% of the mean depth), and mostly too large. Localised holes have come out as much as 0.8 eV too deep, which for Zn in Ga₂O₃ was 108% of the measured depth. Formation energies were checked only for 8 interstitial 3d metals in Si, and were 0.43 eV (16%) from measured ones on average, and mostly too low.", "formation_energies": "They are VASP's, all raised by 0.02 eV, which is our DFT code's difference from it on single points at a charge of −1, each with its own elements. That is because VASP's PAW files here are lighter."}, "values": {"host_band_gap_in_HSE06_eV": 3.03, "stable_charges": [0, -1], "further_charges_may_be_stable": true, "transition_levels": [{"charges": "0/-1", "rests_on": "the carrier's orbital in the distorted cell without it, which avoids self-interaction", "above_valence_band_eV": 0.36, "below_conduction_band_eV": 2.67}], "formation_energy_with_fermi_level_at_valence_band_top_eV": {"+1": 1.33, "0": 1.16, "-1": 1.52}, "formation_energy_with_fermi_level_in_mid_gap_eV": 0.0, "growth_for_these_energies": {"favours_the_defect": "most", "chemical_potentials_from_elements_at_0_K_eV": {"Li": -2.15, "Zn": -1.7}, "in_equilibrium_with": ["the phases into which the crystal would decompose, in its place", "elemental Se", "solid ZnSe from the Materials Project", "solid Li₂Se from the Materials Project"]}, "unpaired_electrons": {"0": 1, "-1": 0}}, "bader_charges": {"method": "Bader's partition of r²SCAN's density in our DFT code, on VASP's structures and spins, in units of e. They are usually much smaller than formal charges.", "by_the_cell's_charge": {"−1": {"guest": 0.87, "atom_that_it_replaces": 0.93, "nearest_neighbours": [{"element": "Se", "count": 1, "mean_charge": -0.94, "in_the_perfect_crystal": -0.84}, {"element": "S", "count": 3, "mean_charge": -1.06, "in_the_perfect_crystal": -0.97}]}}}, "second_code": {"method": "Our DFT code repeated the stable states in r²SCAN as single points on VASP's structures and spins, with its own PAW files and its own energies of the elements. It then searched each for a lower electronic state, with the spin free and the atoms held. The structures, the band edges, any change in a larger supercell and any hydrogen-like estimate are taken from the first calculation, so those aren't checked. For a localised carrier only the closed shell at its structure was repeated, since its energy is taken from that.", "levels_above_valence_band": {"(0/−1)": {"VASP_eV": 0.36, "dft_eV": 0.35, "difference_as_percent_of_the_gap": -0.2}}, "formation_energy_from_the_elements_in_mid_gap": {"VASP_eV": -0.46, "dft_eV": -0.44, "difference_as_percent": 4.7}, "search_by_charge": {"−1": "It found no state more than 0.05 eV lower."}}}, "HSE06": {"method": {"name": "HSE06 supercell at one k-point, with the atoms relaxed from where r²SCAN left them after a search in PBEsol, and corrected for its size, with r²SCAN's changes of energy in a larger supercell of 96 atoms", "program": "Our DFT code, after the semilocal runs in VASP 6.6.1, with our own scripts for the search, the relaxations and the size correction", "known_error": "As it's run here, 22 levels of single acceptors were 0.12 eV from measured ones on average, or 29% of their mean depth. It gave no value for 2 more, which may be the harder ones. The tests of the method as it's run here weren't blind: the calculation, and our rules for which values count, were refined after results on those cases had been seen, though nothing was fitted to them. It usually binds a localised hole less deeply than the study in r²SCAN does."}, "values": {"host_band_gap_eV": 3.03, "stable_charges": null, "transition_levels": [{"charges": "+1/-1", "above_valence_band_eV": null, "below_conduction_band_eV": null}]}}, "DD-RSH-CAM": {"method": {"name": "DD-RSH-CAM supercell at one k-point, with the atoms relaxed from where r²SCAN left them after a search in PBEsol, and corrected for its size, with r²SCAN's changes of energy in a larger supercell of 96 atoms", "program": "Our DFT code, after the semilocal runs in VASP 6.6.1, with our own scripts for the search, the relaxations and the size correction", "known_error": "As it's run here, 20 levels of single acceptors were 0.53 eV from measured ones on average, or 122% of their mean depth, and mostly too deep. We count that as a miss. It gave no value for 4 more, which may be the harder ones. The tests of the method as it's run here weren't blind: the calculation, and our rules for which values count, were refined after results on those cases had been seen, though nothing was fitted to them. Localised holes have come out over 1 eV too deep, which for Li in MgO is over 150% of the measured depth."}, "values": {"host_band_gap_eV": 3.71, "stable_charges": [1, -1], "further_charges_may_be_stable": true, "transition_levels": [{"charges": "+1/-1", "above_valence_band_eV": 0.52, "below_conduction_band_eV": 3.19}]}}}, "agreement": "The functionals r²SCAN and DD-RSH-CAM agree that this defect can turn negative (an acceptor level), but not on whether it can also turn positive (a donor level): in r²SCAN it is stable at a charge of 0 and −1; in DD-RSH-CAM at +1 and −1. A level counts here however deep it is, and needn't dope the crystal. Further charges may be stable in each. The defect has no settled list of charges in HSE06. No level has a value in two of them. Levels that aren't settled in HSE06 are left out of this comparison, and may differ more. These results aren't independent: the hybrids start from r²SCAN's structures and spins, or from each other's, and try no other charge, and r²SCAN takes HSE06's band edges.", "formation_energy_from_the_elements_in_mid_gap": {"about": "The guest comes from its element at 0 K, and any atom that it replaces returns to its own, so no compound limits their chemical potentials. The Fermi level is in the middle of HSE06's gap, and each method has its own lowest charge there. The elements have r²SCAN's structures and magnetic orders in each method, but for weak moments and moves worth under 0.05 eV, and any change that r²SCAN found in a larger supercell is added in each. Unless it's noted otherwise, the r²SCAN and rev-vdW-DF2 values are VASP's, shifted by our DFT code's difference from it on single points in r²SCAN. The HSE06 value comes from the same code and supercells as its levels, with no dispersion forces. The rev-vdW-DF2 value comes from single points in VASP on r²SCAN's structures and spins, at each charge within 0.5 eV of the lowest in r²SCAN. HSE06's and rev-vdW-DF2's formation energies haven't been checked against measurements.", "r²SCAN": {"program": "VASP, shifted towards our DFT code", "charge": -1, "energy_eV": -0.44}, "HSE06": {"program": "our DFT code", "charge": -1, "energy_eV": -0.29, "by_charge_with_fermi_level_at_valence_band_top_eV": {"−1": 1.23}}, "rev-vdW-DF2": {"program": "VASP, shifted towards our DFT code", "charge": -1, "energy_eV": -0.51}, "agreement": {"on_the_sign": "they agree", "spread_eV": 0.22, "spread_as_percent_of_the_mean_size": 53}}, "explaining_quantities": {"about": "These are for the first supercell, and the charges that came out stable, except those whose energy is only an estimate. Each functional relaxes from the last one's structure, and stops once it's predicted to gain under 8 meV more (16 in r²SCAN, after its first step), so distances may be a few hundredths of an Å off its own minimum, or still the last one's. One k-point can split bonds that should be equal, by as much as 6% for a soft centre in a narrow gap, and so a splitting of that size doesn't show a real distortion. A guest's move off its site may be false too. Orbitals are Kohn–Sham ones at the supercell's one k-point, which misses the band edges, and count from that functional's own valence-band top with no correction for the cell's charge, so they aren't transition levels. The nearest atoms needn't all be bonded.", "host_band_edges_on_r²SCAN's_structure_with_the_mean_potentials_aligned": {"r²SCAN": {"valence_band_top_eV": 0.0, "conduction_band_bottom_eV": 2.4}, "HSE06": {"valence_band_top_eV": -0.42, "conduction_band_bottom_eV": 2.62}}, "host_static_permittivity_in_r²SCAN_principal_values": [8.8, 8.8, 8.8], "r²SCAN": {"moments_and_shares": "within VASP's atomic spheres", "nearest_atoms_of_the_replaced_atom_Å": {"S": [2.34, 2.34, 2.34], "Se": [2.42]}, "by_charge": {"0": {"nearest_atoms_Å": {"S": [2.35, 2.35, 2.36], "Se": [2.79]}, "guest_off_its_site_Å": 0.14, "largest_move_of_a_host_atom_Å": 0.23, "percent_of_the_trapped_carrier_on_the_guest": 2}, "-1": {"no_atom_moved_in_this_functional": true, "nearest_atoms_Å": {"S": [2.37, 2.38, 2.38], "Se": [2.46]}, "guest_off_its_site_Å": 0.07, "largest_move_of_a_host_atom_Å": 0.06, "the_cell's_moment_μB": 0, "highest_filled_orbital": {"eV": -0.29, "percent_on_the_guest": 1}, "lowest_empty_orbital": {"eV": 3.82, "percent_on_the_guest": 0}}}}, "HSE06": {"moments_and_shares": "Hirshfeld's and Voronoi's, in our DFT code", "nearest_atoms_of_the_replaced_atom_Å": {"S": [2.34, 2.34, 2.34], "Se": [2.42]}, "by_charge": {"+1": {"is_settled": false, "nearest_atoms_Å": {"S": [2.25, 2.25, 2.38], "Se": [2.48]}, "guest_off_its_site_Å": 0.51, "largest_move_of_a_host_atom_Å": 0.85, "the_cell's_moment_μB": 0, "highest_filled_orbital": {"eV": -0.45, "percent_on_the_guest": 2}, "lowest_empty_orbital": {"eV": 2.69, "percent_on_the_guest": 1}}, "-1": {"is_settled": false, "nearest_atoms_Å": {"S": [2.36, 2.36, 2.36], "Se": [2.44]}, "guest_off_its_site_Å": 0.06, "largest_move_of_a_host_atom_Å": 0.05, "the_cell's_moment_μB": 0, "highest_filled_orbital": {"eV": -0.31, "percent_on_the_guest": 4}, "lowest_empty_orbital": {"eV": 4.51, "percent_on_the_guest": 0}}}}, "DD-RSH-CAM": {"moments_and_shares": "Hirshfeld's and Voronoi's, in our DFT code", "nearest_atoms_of_the_replaced_atom_Å": {"S": [2.34, 2.34, 2.34], "Se": [2.42]}, "by_charge": {"+1": {"nearest_atoms_Å": {"S": [2.22, 2.22, 2.36], "Se": [2.46]}, "guest_off_its_site_Å": 0.52, "largest_move_of_a_host_atom_Å": 0.84, "the_cell's_moment_μB": 0, "highest_filled_orbital": {"eV": -0.41, "percent_on_the_guest": 2}, "lowest_empty_orbital": {"eV": 3.2, "percent_on_the_guest": 1}}, "-1": {"nearest_atoms_Å": {"S": [2.34, 2.34, 2.34], "Se": [2.41]}, "guest_off_its_site_Å": 0.06, "largest_move_of_a_host_atom_Å": 0.08, "the_cell's_moment_μB": 0, "highest_filled_orbital": {"eV": -0.25, "percent_on_the_guest": 4}, "lowest_empty_orbital": {"eV": 5.16, "percent_on_the_guest": 0}}}}}, "structure": {"host": {"relaxed_in": "r²SCAN", "relaxed_by": "our DFT code", "cell": {"a": 5.459}, "sites": [["Zn", "4e", 0.2564, 0.2564, 0.2564], ["Se", "1a", 0, 0, 0], ["S", "3c", 0, 0.5, 0.5]], "starting_structure": "an ordered model of a disordered alloy, made by putting other elements into a structure from the Materials Project or the Crystallography Open Database and relaxing it with the learned potential PET-OMat"}, "defect_in_r²SCAN": {"supercell_vectors_Å": [[-5.459, -5.459, 5.459], [-5.459, 5.459, 5.459], [-5.459, 0.0, -10.918]], "the_16_nearest_atoms_from_the_guest_by_charge_Å": {"0": [["S", 1.25, -1.53, 1.28], ["S", 1.24, 1.28, -1.53], ["S", -1.55, 1.27, 1.25], ["Se", -1.64, -1.59, -1.6], ["Zn", 2.53, -0.09, 2.56], ["Zn", 2.53, 2.58, -0.11], ["Zn", -0.14, 2.57, 2.56], ["Zn", 2.58, -0.03, -2.85], ["Zn", 2.57, -2.86, -0.04], ["Zn", -0.09, 2.61, -2.86], ["Zn", -0.07, -2.86, 2.61], ["Zn", -2.88, -0.04, 2.6], ["Zn", -2.9, 2.61, -0.04], ["Zn", -0.01, -2.89, -2.89], ["Zn", -2.95, -2.9, 0.01], ["Zn", -2.96, 0.0, -2.91]], "-1": [["S", -1.48, 1.32, 1.31], ["S", 1.31, 1.32, -1.48], ["S", 1.31, -1.49, 1.32], ["Se", -1.42, -1.42, -1.42], ["Zn", 2.6, -0.08, 2.6], ["Zn", 2.6, 2.61, -0.08], ["Zn", -0.09, 2.61, 2.61], ["Zn", -2.84, -0.01, 2.61], ["Zn", 2.61, -2.84, -0.02], ["Zn", 2.61, 0.0, -2.83], ["Zn", -0.02, -2.84, 2.61], ["Zn", -2.84, 2.62, 0.0], ["Zn", -0.01, 2.62, -2.84], ["Zn", -0.07, -2.81, -2.81], ["Zn", -2.81, -2.82, -0.07], ["Zn", -2.82, -0.08, -2.82]]}}}, "notes": {"on all the methods": ["Charges from +1 to −1 were calculated, in a supercell of 48 atoms whose images lie 9.5 Å apart. There, at one mean-value k-point, away from Γ, VASP relaxed 36 defect structures with PBEsol, and then, with r²SCAN, the best at each charge that the defect held. A relaxation stops, often at its first step in the second functional, once it is predicted to gain under 4 meV more in the first or 8 meV in the second (16 after its first step), and that gain is counted. One that runs out of steps may have up to 50 meV left. The size correction (after Kumagai and Oba) uses a static permittivity of 8.8. Of the structures in PBEsol, 20 began from random distortions, at charges of +1, 0 and −1, and nine of these came to no usable end. Where PBEsol left other forms near the best there, the lowest few were relaxed in r²SCAN too. Last, four in PBEsol began from the best structure of a nearby charge. That stage found no clearly lower state that is counted.", "Only the nearest neighbours are listed, so longer bonds may be left out.", "Every value leaves out spin–orbit coupling, which in r²SCAN narrows the host's gap by 0.05 eV (2%).", "The host was relaxed with its symmetry kept. On a coarser k-mesh that both codes took, VASP's gap with the supercell's PAW files differs from our DFT code's in HSE06 by −0.020 eV (−0.7%), and in DD-RSH-CAM by −0.018 eV (−0.5%).", "DD-RSH-CAM's share of exact exchange comes from the electronic permittivity in r²SCAN, and wasn't made self-consistent. Fitted to the screening in the random-phase approximation on r²SCAN's bands, its inverse range is 1.28 Å⁻¹.", "The search can still miss a lower structure. In 91 settled defects of a random sample, twelve further random starting structures at each charge that they held lowered the least energy at some Fermi level by over 0.1 eV in 11, in r²SCAN's first supercell. The median of those falls was 0.4 eV (17% of the gap), and the largest 1.9 eV. Counting unstable charges too, 27 of 424 states fell by over 0.1 eV. This record's values include no such further random structures.", "To scale any error here, 0.1 eV is 3.3% of this crystal's gap in HSE06. The tests and other runs of ours that the methods' notes cite mostly used earlier builds of the programs."], "on r²SCAN": ["Aligned by the mean electrostatic potential, HSE06's valence-band top lies 0.42 eV below r²SCAN's, and its conduction-band bottom 0.22 eV above r²SCAN's, whose gap is 2.40 eV with the supercell's settings. Unless it is said below, a deep level stays put while those edges move, so its depth changes by that edge's shift.", "With r²SCAN, VASP also relaxed the states that are stable or nearly so in a larger supercell, of 96 atoms whose images lie 13.4 Å apart, and corrected them likewise. That changed their energies by −0.07 eV at +1, −0.04 eV at 0 with the hole trapped and −0.01 eV at −1. The results include those changes, while the structures and the relaxation that follows a capture are the first cell's. Any other charge takes the change of the nearest one that was repeated without a trapped carrier. Counting from the valence-band top, the first cell alone gave (0/−1) at 0.34 eV.", "At the level (0/−1) the hole is localised on a single Se (one with 1 Li and 3 Zn neighbours), though it is at the point of spreading. Its energy is taken from the orbital that it empties, in the distorted cell with that orbital filled, since r²SCAN would spread it out, and moves with the valence-band top from r²SCAN to HSE06. It isn't known whether the defect can turn positive, since no starting structure put a second hole into the first one's distortion.", "At a charge of −1, it has 3 S at 2.38 Å and 1 Se at 2.46 Å, where Zn had 3 S at 2.34 Å and 1 Se at 2.42 Å. At a charge of 0 the defect has the localised hole. 57% of its orbital is on one Se. The Se's 3 bonds to Zn, of 2.39 Å, lengthen by 0.06 Å, and its bond to Li, of 2.46 Å, lengthens by 0.34 Å. The Se moves 0.28 Å relative to those neighbours.", "At a charge of +1 it or the atoms near it can rearrange, but the best such structure that was found misses being stable by 0.17 eV where it comes nearest: it has 3 S at 2.27 to 2.40 Å and 1 Se at 2.51 Å, where Zn had 3 S at 2.34 Å and 1 Se at 2.42 Å, and lies 0.5 Å off the site, and one S atom has moved 0.8 Å off its site, and one S and one Se have formed a bond of 2.29 Å.", "These energies put the crystal 8 meV per atom above its competing phases of other formulas, which is within the functional's error, so it is taken as level with them, which narrows the chemical potentials' range or fixes them.", "The following capture's numbers are only for information, and aren't settled, since the carrier is loosely trapped, and in an earlier test in GaN such a one's emission came out 0.8 eV too low, or 23% of its gap. At a charge of 0 the defect can capture an electron from the conduction-band bottom, which frees 2.67 eV. The atoms then move, by 3.3 amu^½ Å in mass-weighted distance, and give 0.42 eV to phonons, so the emission peaks at 2.25 eV. Of that relaxation, 0.08 eV is the correction for the cell's size, mostly for the ions' polarisation beyond it. The motion and its forces are only those within the cell. By the forces that set off that motion, the phonons' mean energy is 28 meV, and so the Huang–Rhys factor is 15. That makes the band 0.26 eV wide at half its height in the cold, and 0.36 eV at 300 K. The two states' parabolas cross 3.0 eV up, which is the classical barrier to capture without light. Any error in HSE06's gap passes into these energies.", "With the Fermi level less than 1.52 eV below the conduction-band bottom its energy is below zero, so it would form until it had pushed the Fermi level back.", "In GaN, two holes that spread as far over their neighbours as this one still came out about 0.2 eV too deep, or 6% of its gap, in the larger supercell. HSE06 often makes so wide a gap too narrow, by a few tenths of an eV or, in the widest, by over 2 eV, so levels may lie further from one edge or both than is given, and one just inside the true gap may be missed. The edges' error also passes into the formation energies of charged states, and of those with a shallow or localised carrier.", "The chemical potentials rest on energies at 0 K in r²SCAN, by our DFT code, of the elements, the host and any competing phases, each relaxed within its symmetry and searched for lower magnetic states in small cells. Those phases were picked from lists of known and predicted crystals by earlier calculations and learned potentials' estimates, so one may have been missed. Unmeasured cells that seem to be only the host with a little of the guest weren't counted."], "on HSE06": ["Our DFT code then relaxed the perfect cell and four of the defect's structures in HSE06, on the same lattice. The perfect cell's atoms hardly moved. The valence-band top and the gap of 3.03 eV are HSE06's by our DFT code for the crystal's own cell, whose atoms were relaxed likewise, but on a k-mesh and with its symmetry kept. That hardly changed the gap.", "At each structure's end our DFT code searched for a lower electronic state, with the net spin free. The atoms were held in that search, so it can miss a state that is lower only once they have moved. For the states that count it found none more than 0.03 eV lower.", "With r²SCAN, VASP also relaxed the states that are stable or nearly so in a larger supercell, of 96 atoms whose images lie 13.4 Å apart, and corrected them likewise. That changed their energies by −0.07 eV at +1, −0.04 eV at 0 and −0.01 eV at −1. HSE06 wasn't run in that cell, and its energies at those charges are given the same changes. Any other charge takes the change of the nearest one that was repeated without a trapped carrier. Where its own hole is spread and not trapped, that state takes the change of the one without it.", "As the Fermi level rises through the gap, the defect's charge seems to go from +1 to −1. (+1/−1) isn't settled: at a charge of 0, the study in r²SCAN, with self-interaction taken out, traps its hole, and the hybrid binds it less than that study does, and by under 0.6 eV if at all, starting from a structure from that study. Whatever that state's energy, the charges +1 and −1 cross 0.18 eV above the valence-band top and 2.86 eV below the conduction-band bottom, so the acceptor level is at least that deep. The charge of +1 may not be stable at all, since the state at a charge of 0 may lie lower.", "Counting from the valence-band top, the study from r²SCAN's energies, in the same gap, has (0/−1) at 0.36 eV. That study's energy at a charge of 0 isn't plain r²SCAN's, whose self-interaction tends to spread a carrier. The trapped hole's energy is taken from its orbital, as calculated in the same structure without that carrier.", "At a charge of −1, it has 3 S at 2.36 Å and 1 Se at 2.44 Å, where Zn had 3 S at 2.34 Å and 1 Se at 2.42 Å. At a charge of +1, it has 3 S at 2.25 to 2.38 Å and 1 Se at 2.48 Å, where Zn had 3 S at 2.34 Å and 1 Se at 2.42 Å, and lies 0.5 Å off the site, and one S atom has moved 0.9 Å off its site, and one S and one Se have formed a bond of 2.25 Å.", "The defect's own relaxation in HSE06 gained 0.02 eV at +1 and 0.01 eV at −1. With self-interaction taken out, the study in r²SCAN traps a hole 0.36 eV from the valence-band top, at a charge of 0. Methods can differ by half an eV or more on such a carrier, even on one structure.", "These further numbers aren't settled. A state at a charge of 0 isn't counted, since a carrier is bound less than in r²SCAN with its self-interaction taken out. If it is counted, then by HSE06's own states, at +1, 0 and −1, the metastable (0/−1) lies 0.06 eV above the valence-band top. The energy of so spread a hole depends on the cell. At its one k-point, the perfect crystal's highest filled level lies 0.51 eV below the valence-band top, and the hole gains up to 0.13 eV by exchange with itself.", "No starting structure put a second hole into the first one's distortion, so a state with two may lie lower than any here, which would deepen its level or add one.", "HSE06 often makes so wide a gap too narrow, by a few tenths of an eV or, in the widest, by over 2 eV, so levels may lie further from one edge or both than is given, and one just inside the true gap may be missed.", "This Li has no valence electron left to give once the defect's charge is −1, so at +1 the further holes are on the host's atoms."], "on DD-RSH-CAM": ["Our DFT code then relaxed the perfect cell and four of the defect's structures in DD-RSH-CAM, on the same lattice. The perfect cell's atoms hardly moved. The valence-band top and the gap of 3.71 eV are DD-RSH-CAM's by our DFT code for the crystal's own cell, whose atoms were relaxed likewise, but on a k-mesh and with its symmetry kept. That widened the gap by 0.01 eV. DD-RSH-CAM's share of exact exchange falls from 100% at short range to 18% at long range, which is the inverse of the crystal's electronic permittivity, and is half way between at 0.4 Å.", "At each structure's end our DFT code searched for a lower electronic state, with the net spin free. The atoms were held in that search, so it can miss a state that is lower only once they have moved. For the states that count it found none more than 0.03 eV lower.", "With r²SCAN, VASP also relaxed the states that are stable or nearly so in a larger supercell, of 96 atoms whose images lie 13.4 Å apart, and corrected them likewise. That changed their energies by −0.07 eV at +1, −0.04 eV at 0 and −0.01 eV at −1. DD-RSH-CAM wasn't run in that cell, and its energies at those charges are given the same changes. Any other charge takes the change of the nearest one that was repeated without a trapped carrier. Where its own hole is spread and not trapped, that state takes the change of the one without it.", "As the Fermi level rises through the gap, the defect's charge goes from +1 to −1. (+1/−1) lies 0.52 eV above the valence-band top and 3.19 eV below the conduction-band bottom. It takes more than one electron at once, but there the charge 0 lies 0.09 eV higher, so near that a negative U isn't shown.", "Counting from the valence-band top, the study from r²SCAN's energies, in HSE06's gap of 3.0 eV, has (0/−1) at 0.36 eV. That puts (0/−1) 2.67 eV below HSE06's conduction-band bottom. That study's energy at a charge of 0 isn't plain r²SCAN's, whose self-interaction tends to spread a carrier. The trapped hole's energy is taken from its orbital, as calculated in the same structure without that carrier.", "At a charge of −1, it has 3 S at 2.34 Å and 1 Se at 2.41 Å, where Zn had 3 S at 2.34 Å and 1 Se at 2.42 Å. At a charge of +1, it has 3 S at 2.22 to 2.36 Å and 1 Se at 2.46 Å, where Zn had 3 S at 2.34 Å and 1 Se at 2.42 Å, and lies 0.5 Å off the site, and one Se atom has moved 0.8 Å off its site, and one S and one Se have formed a bond of 2.26 Å.", "The defect's own relaxation in DD-RSH-CAM gained 0.06 eV at +1, 0.05 eV at 0 and 0.03 eV at −1. With self-interaction taken out, the study in r²SCAN traps a hole 0.36 eV from the valence-band top, at a charge of 0. Methods can differ by half an eV or more on such a carrier, even on one structure.", "The following capture's numbers are only for information, and aren't settled, since one of its two states isn't counted as stable. At a charge of 0 the defect can capture an electron from the conduction-band bottom, which frees 3.28 eV. The atoms then move, by 3.3 amu^½ Å in mass-weighted distance, and give 0.49 eV to phonons, so the emission peaks at 2.79 eV. Of that relaxation, 0.08 eV is the correction for the cell's size, mostly for the ions' polarisation beyond it. The motion and its forces are only those within the cell. By the forces that set off that motion, the phonons' mean energy is 30 meV, and so the Huang–Rhys factor is 16. That makes the band 0.29 eV wide at half its height in the cold, and 0.40 eV at 300 K. The two states' parabolas cross 3.9 eV up, which is the classical barrier to capture without light. Any error in DD-RSH-CAM's gap passes into these energies. This capture is at the level (0/−1), 0.43 eV above the valence-band top and 3.28 eV below the conduction-band bottom. That isn't among the levels above, since the state at a charge of 0 misses being stable by 0.09 eV where it comes nearest. In that state, with one unpaired electron and 62% of the atoms' spin on one Se, it has 3 S at 2.30 Å and 1 Se at 2.75 Å, where Zn had 3 S at 2.34 Å and 1 Se at 2.42 Å.", "No starting structure put a second hole into the first one's distortion, so a state with two may lie lower than any here, which would deepen its level or add one.", "This Li has no valence electron left to give once the defect's charge is −1, so at +1 the further holes are on the host's atoms."]}, "run_times": ["HSE06 single point, with a search for lower states, in our DFT code (48 atoms): 111 s on 8 vCPUs (AMD EPYC).", "HSE06 relaxation, with a search for lower states, in our DFT code, 5 runs (48 atoms): 55 to 338 s each on 8 vCPUs (AMD EPYC, Intel Xeon).", "HSE06 band edges of the host in our DFT code (8 atoms): 5 s on 16 vCPUs (AMD EPYC).", "HSE06 relaxation of the host's own cell in our DFT code (8 atoms): 12 s on 8 vCPUs (AMD EPYC).", "HSE06 band edges of the host in our DFT code (8 atoms): 9 s on 8 vCPUs (AMD EPYC).", "DD-RSH-CAM single point, with a search for lower states, in our DFT code, 2 runs (48 atoms): 75 to 128 s each on 8 vCPUs (AMD EPYC).", "DD-RSH-CAM relaxation, with a search for lower states, in our DFT code, 5 runs (48 atoms): 63 to 606 s each on 8 vCPUs (AMD EPYC, Intel Xeon).", "DD-RSH-CAM band edges of the host in our DFT code (8 atoms): 8 s on 16 vCPUs (AMD EPYC).", "DD-RSH-CAM relaxation of the host's own cell in our DFT code (8 atoms): 11 s on 8 vCPUs (AMD EPYC).", "DD-RSH-CAM band edges of the host in our DFT code (8 atoms): 12 s on 8 vCPUs (AMD EPYC).", "HSE06 single point of a reference in our DFT code, 2 runs (1 to 2 atoms): 7 to 15 s each on 8 vCPUs (AMD EPYC).", "r²SCAN single point, with a search for lower states, in our DFT code, 3 runs (48 atoms): 29 to 87 s each on 8 vCPUs (AMD EPYC, Intel Xeon).", "r²SCAN single point of a reference in our DFT code, 2 runs (1 to 2 atoms): 2 to 4 s each on 8 vCPUs (AMD EPYC)."]}